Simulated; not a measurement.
{"film": "amorphous Ga–Zn oxide (Ga:Zn = 1:1)", "defect": "one added H", "method": "Plane-wave PAW DFT in VASP 6.6.1, with the potentials In_d, Ga_d_GW, Zn, O and H, at 450 eV, in a periodic amorphous cell of about 72 metal atoms, made self-consistent at the one k-point (¼, ¼, ¼). Each run begins with a rough one in PBEsol, which in a charged cell gives a BRMIX warning, as it starts from neutral atoms. Every run is a single point at a structure that r²SCAN relaxed in our DFT code, in a cell that a learned potential had quenched. A defect's structure is a minimum from a search about one site. It needn't be the lowest there, nor its charge the stable one. The cell has one defect for about 100 O, and a uniform background cancels any charge. Its O are matched to the perfect film's by the least movement, which also names any vacant site, and a distance from the defect is from the nearest of that site and its H. r²SCAN and LAK are meta-GGAs, and HSE06 is a screened hybrid. A shift is a core electron's binding energy, as XPS sees it, less its element's mean in the perfect cell. An initial-state shift has no hole, and is that of the depth of r²SCAN's 1s level, for the metals too. A shift with the hole comes from the cost in total energy of taking an electron from one atom's O 1s, In 3d, Ga 2p or Zn 2p shell and out of the cell, while the valence electrons relax, without spin, and the atoms and the other core electrons are held. That cost less the 1s level's depth is set against its mean over eight O, or two atoms of that metal, drawn at random from the perfect cell, and the difference is added to the initial-state shift. A defect's cell is aligned with the perfect one on the levels of the half of the atoms that lie furthest from the defect. The atoms described are any hydroxyl's O, the nearest metal to any H on metal and, where electrons are trapped, the nearby metal or pair of metals whose spheres gain most s electrons in r²SCAN. Beside an H, those must also match the metals that hold the electrons in our DFT code. If that leaves no O or no metal, the most changed one is added, which is that within 4 Å whose 1s level the defect moves most, up or down. In, Ga and Zn count as bonded to O within 2.65, 2.35 and 2.5 Å, and to H within 2.45, 2.2 and 2.25, and H to O within 1.3.", "film's_making": "The film is modelled by 8 cubic, periodic and stoichiometric cells of 162 atoms, with no surface and no hydrogen of their own. A learned potential cooled each from a melt, at 10 K/ps from 1,900 to 700 K, at no pressure. r²SCAN relaxed the cells to zero pressure, though a cube keeps a shear stress of about 1 GPa, and aged them: it put a vacancy (neutral, and +2) or a proton at each O, or a hydride beside each metal atom, relaxed, undid that and relaxed again, and kept any form that was over 0.04 eV lower with no O–O or metal–metal bond. A wider search can still find lower ones. A sputtered or ALD film isn't made so, and its structure may differ.", "known_errors": "An initial-state shift can have the wrong sign beside a defect: in our first 450 or so defects, r²SCAN's hole added 0.4 to 1.0 eV at a hydroxyl, and took 0.3 to 1.0 eV from a metal with trapped electrons, 0.2 ± 0.1 from a hydride's metal and 0.1 ± 0.2 from an O beside a vacancy. Beside a charged defect that was alone, with no free carriers, the shifts would be roughly 0.2 eV higher for each positive charge and lower for each negative one, which can be 100% of them, and that isn't added. The few drawn atoms leave the zero of the shifts with a hole unsure by about 0.04 eV, or 8% of a shift of 0.5 eV. In five defects' cells, a cutoff of 600 eV or four k-points moved r²SCAN's shifts by at most 0.01 eV, or 2% of their mean size. Between gases, such shifts were within about 5% of those of PySCF with all electrons, though each metal had only two or three gases. No larger cell was tried, and no second code has repeated a film.", "lab_check": "Against hydroxyls' measured O 1s shifts in eight crystalline hydroxides and oxyhydroxides, r²SCAN's were 14% (0.16 eV) off on average, mostly too small, which passes our bar of 25%. LAK's and HSE06's were 12% off. In amorphous InGaZnO₄, ZnGa₂O₄ and ZnAl₂O₄, seven separations of O 1s from a metal's line, less the same in that metal's own oxide, were 92% (0.23 eV) off in r²SCAN, which misses that bar, though the sources themselves scatter by 0.1 to 0.3 eV. The shifts of metal–metal bonds in GaSe and InSe had the right sign and were 33% too small, but are too few for a test. No shift at a vacancy or a hydride was checked.", "series": "XPS shifts: added H atoms in amorphous Ga–Zn oxide (Ga:Zn = 1:1)", "cell": {"name": "cell 4, site 72", "atoms_with_no_defect": "Ga36 Zn36 O90", "side_Å": 12.64, "film's_density_g/cm³": 5.17}, "charge": "−1", "hydrogen_is": "H on metal", "atoms_within_4_Å_of_the_defect_or_described_below,_by_their_numbers_in_this_cell,_xyz_in_Å": "H 162: 0.00 0.00 0.00; Zn 39: -0.04 1.49 -0.44; Zn 42: -1.34 -1.30 1.17; Zn 44: 1.71 -1.32 1.10; O 110: 1.05 -1.62 -1.62; O 143: 0.21 -1.05 2.30; O 72: -1.76 0.94 1.63; Zn 37: -0.85 -1.67 -2.06; O 160: -1.98 -1.95 -0.46; O 134: 1.19 1.32 -2.19; Ga 19: -0.25 0.64 2.75; O 80: 2.66 0.39 0.99; O 121: -1.75 2.41 -0.77; O 158: -1.60 0.12 -2.68; O 107: 1.27 2.97 -0.01; Ga 15: 2.15 2.06 1.40; O 142: 1.04 -3.18 0.62; Ga 14: 2.06 -0.45 -2.79; Ga 1: -2.78 1.25 -1.80; O 125: 0.89 2.04 2.75; Ga 11: -0.16 1.10 -3.59; Ga 13: -3.07 2.06 0.94; Ga 33: 1.34 -3.41 -1.17; Ga 8: 2.21 2.83 -1.67", "about_this_form": ["This form came from a search for H on metal, which usually isn't the lowest at this charge: in r²SCAN a hydroxyl beside a metal–metal bond is often lower.", "The film doesn't go back once this defect is undone, so its changes include a lasting rearrangement."], "atoms": [{"line": "O 1s of atom 121", "is": "the most changed O within 4 Å", "neighbours_(and_how_many_O_each_metal_has)": "Ga at 1.87 Å (4 O), Ga at 1.93 Å (4 O), Zn at 1.97 Å (3 O), Ga at 2.19 Å (5 O)", "from_the_defect_Å": 3.08, "in_the_perfect_film": "Ga at 1.81 Å (4 O), Zn at 1.92 Å (4 O), Ga at 1.95 Å (5 O)", "moved_from_there_Å": 0.36, "initial-state_shift_in_r²SCAN_eV": 0.58, "of_which_the_change_from_the_perfect_film_eV": 0.68, "shift_with_the_hole_eV": {"r²SCAN": 0.59, "LAK": 0.62, "HSE06": 0.62}}, {"line": "Zn 2p of atom 39", "is": "the nearest metal to an H on metal", "neighbours": "O at 1.97, 2.03 and 2.14 Å; H at 1.55 Å; nearest metal Ga at 2.90 Å", "from_the_defect_Å": 1.55, "in_the_perfect_film": "O at 1.92, 1.94, 1.97 and 2.02 Å; nearest metal Zn at 2.82 Å", "moved_from_there_Å": 1.65, "initial-state_shift_in_r²SCAN_eV": 0.72, "of_which_the_change_from_the_perfect_film_eV": 0.46, "shift_with_the_hole_eV": {"r²SCAN": 0.37, "LAK": 0.38, "HSE06": 0.32}}], "other_atoms_within_4_Å": {"columns": "the atom (and its neighbours), its distance from the defect in Å, its initial-state shift in r²SCAN, and the change in that from the perfect film, in eV", "rows": ["Zn 42 (4 O and 1 H, was 4 O) 2.20 0.25 0.00", "Zn 44 (4 O, was 5 O) 2.42 -0.02 0.10", "O 110 (Ga2Zn, was Ga2Zn2) 2.52 0.10 -0.51", "O 143 (GaZn2) 2.54 -0.46 -0.13", "O 72 (Ga2Zn2, was Ga2Zn) 2.58 -0.19 -0.28", "Zn 37 (4 O) 2.78 0.17 -0.28", "O 160 (GaZn2) 2.82 0.05 0.06", "O 134 (Ga3Zn, was Ga3) 2.82 0.47 0.37", "Ga 19 (4 O) 2.83 -0.20 -0.03", "O 80 (GaZn2) 2.87 -0.58 -0.01", "O 158 (Ga2Zn2) 3.12 0.73 -0.05", "O 107 (Ga2Zn2) 3.23 0.52 0.06", "Ga 15 (4 O) 3.29 -0.21 0.05", "O 142 (Ga2Zn, was Ga2Zn2) 3.40 -0.02 -0.12", "Ga 14 (5 O) 3.49 0.18 0.08", "Ga 1 (4 O) 3.54 0.70 0.28", "O 125 (Ga2Zn) 3.54 0.16 -0.06", "Ga 11 (4 O) 3.75 0.56 0.23", "Ga 13 (5 O, was 4 O) 3.82 0.22 0.09", "Ga 33 (4 O) 3.84 0.17 -0.27", "Ga 8 (4 O) 3.96 0.18 0.16"]}, "initial-state_shifts_in_r²SCAN_of_the_cell's_90_O": {"mean_change_from_the_perfect_film_of_the_11_within_4_Å_eV": 0.0, "greatest_eV": {"here": 1.14, "at_the_same_sites_in_the_perfect_film": 1.13}, "number_over_+0.8_eV": {"here": 2, "at_the_same_sites_in_the_perfect_film": 2}}, "rough_addition_to_the_shifts_beside_the_defect_if_it_were_alone,_with_no_background_or_free_carriers,_as_a_point_charge_in_the_film's_calculated_static_permittivity_eV": -0.24, "mean_seconds_for_one_hole_on_16_vCPUs,_with_the_last_two_starting_from_r²SCAN's_orbitals": {"the start in PBEsol": 202, "r²SCAN": 254, "LAK": 276, "HSE06": 2388}, "run_times": ["r²SCAN ground state, with core levels and field gradients, in VASP, 2 runs (162 to 163 atoms): 352 to 373 s each on 16 vCPUs (AMD EPYC).", "single points with a core hole in r²SCAN, then LAK, then HSE06, in VASP, 2 runs (163 atoms): 2,961 to 3,282 s each on 16 vCPUs (AMD EPYC, Intel Xeon).", "LAK ground state, with core levels and field gradients, in VASP (163 atoms): 564 s on 16 vCPUs (AMD EPYC).", "HSE06 ground state, with core levels and field gradients, in VASP (163 atoms): 2,699 s on 16 vCPUs (AMD EPYC)."]}